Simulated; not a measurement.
{"formula": "Th(SO4)(OH)2", "space_group": "Pnma", "property": "infrared spectrum", "method": {"name": "r²SCAN, from the harmonic vibrations at Γ and the Born charges", "program": "dft", "known_error": "In our tests of r²SCAN on 200 measured infrared and Raman lines of 41 crystals, half of the frequencies were within 1.6% and nine in ten within 7%, soft ones worst, but no intensity was compared with a measurement."}, "notes": ["By symmetry, the optical modes are 17Ag + 13B1g + 17B2g + 13B3g, seen in Raman spectra alone; 16B1u + 12B2u + 16B3u, seen in infrared spectra alone; and 13Au, seen in neither.", "Only a few kinds of bond are examined in naming a mode's motion, so it may also stretch others.", "The lines are at their harmonic, transverse frequencies. Stability away from Γ wasn't calculated. Intensities are areas, averaged over directions and for a mole of the formula as it's written. A relative one has the largest as 100, and is null where symmetry forbids the line. Brackets give the direction of the field that is absorbed. Only the main shares of the kinetic energy are given.", "Harmonic stretches of bonds to H lie several per cent above the real ones.", "The values leave out spin–orbit coupling.", "The remaining notes are on the crystal's structure and ground state.", "The gap in r²SCAN is typically 20 to 30% too narrow, by our tests."], "structure": {"cell": {"a": 11.752, "b": 6.065, "c": 7.11}, "sites": [["Th", "4c", 0.0633, 0.25, 0.1484], ["H", "8d", 0.1603, -0.0178, 0.8338], ["S", "4c", 0.3609, 0.25, 0.948], ["O", "4c", 0.272, 0.25, 0.0956], ["O", "4c", 0.4735, 0.25, 0.0375], ["O", "8d", 0.0881, 0.5023, 0.8979], ["O", "8d", 0.1539, 0.5516, 0.3297]], "relaxed_in": "r²SCAN", "starting_structure": "a measured one from the Crystallography Open Database"}, "values": {"infrared_active_lines": 44, "strongest_line_cm-1": 1087, "its_intensity_km_per_mol": 1310, "total_intensity_km_per_mol": 7902, "highest_polar_longitudinal_frequency_cm-1": 3737, "lines": [{"frequency_cm-1": 33, "symmetry": "Au", "relative_intensity": null, "raman_active": false, "kinetic_energy": "O 60%, Th 31%"}, {"frequency_cm-1": 58, "symmetry": "B3u (∥ a)", "relative_intensity": 0, "raman_active": false, "kinetic_energy": "Th 78%, O 17%"}, {"frequency_cm-1": 59, "symmetry": "Au", "relative_intensity": null, "raman_active": false, "kinetic_energy": "O 53%, Th 45%"}, {"frequency_cm-1": 65, "symmetry": "B1g", "relative_intensity": null, "raman_active": true, "kinetic_energy": "O 89%", "motion": "shifts OH groups"}, {"frequency_cm-1": 81, "symmetry": "B2u (∥ b)", "relative_intensity": 0, "raman_active": false, "kinetic_energy": "O 89%"}, {"frequency_cm-1": 85, "symmetry": "Ag", "relative_intensity": null, "raman_active": true, "kinetic_energy": "Th 87%"}, {"frequency_cm-1": 86, "symmetry": "B2g", "relative_intensity": null, "raman_active": true, "kinetic_energy": "Th 82%"}, {"frequency_cm-1": 87, "symmetry": "B1u (∥ c)", "relative_intensity": 0, "raman_active": false, "kinetic_energy": "Th 77%, O 22%"}, {"frequency_cm-1": 89, "symmetry": "B3g", "relative_intensity": null, "raman_active": true, "kinetic_energy": "O 92%", "motion": "shifts OH groups"}, {"frequency_cm-1": 99, "symmetry": "B3g", "relative_intensity": null, "raman_active": true, "kinetic_energy": "O 76%, Th 17%", "motion": "turns SO₄ groups"}, {"frequency_cm-1": 114, "symmetry": "B1g", "relative_intensity": null, "raman_active": true, "kinetic_energy": "O 75%, Th 17%"}, {"frequency_cm-1": 117, "symmetry": "B3g", "relative_intensity": null, "raman_active": true, "kinetic_energy": "O 74%, S 16%"}, {"frequency_cm-1": 122, "symmetry": "Ag", "relative_intensity": null, "raman_active": true, "kinetic_energy": "Th 55%, O 35%"}, {"frequency_cm-1": 125, "symmetry": "B2g", "relative_intensity": null, "raman_active": true, "kinetic_energy": "Th 72%, O 24%"}, {"frequency_cm-1": 128, "symmetry": "B1g", "relative_intensity": null, "raman_active": true, "kinetic_energy": "O 88%", "motion": "turns SO₄ groups"}, {"frequency_cm-1": 135, "symmetry": "B2u (∥ b)", "relative_intensity": 3, "raman_active": false, "kinetic_energy": "O 90%", "motion": "turns SO₄ groups"}, {"frequency_cm-1": 143, "symmetry": "Ag", "relative_intensity": null, "raman_active": true, "kinetic_energy": "O 56%, Th 28%"}, {"frequency_cm-1": 146, "symmetry": "B1u (∥ c)", "relative_intensity": 3, "raman_active": false, "kinetic_energy": "O 66%, S 27%", "motion": "shifts SO₄ groups"}, {"frequency_cm-1": 151, "symmetry": "B3g", "relative_intensity": null, "raman_active": true, "kinetic_energy": "O 53%, Th 45%"}, {"frequency_cm-1": 152, "symmetry": "B3u (∥ a)", "relative_intensity": 17, "raman_active": false, "kinetic_energy": "O 55%, Th 25%, S 20%", "motion": "shifts SO₄ groups"}, {"frequency_cm-1": 156, "symmetry": "B1g", "relative_intensity": null, "raman_active": true, "kinetic_energy": "Th 50%, O 46%"}, {"frequency_cm-1": 157, "symmetry": "B2u (∥ b)", "relative_intensity": 16, "raman_active": false, "kinetic_energy": "O 70%, Th 22%", "motion": "shifts OH groups"}, {"frequency_cm-1": 158, "symmetry": "Au", "relative_intensity": null, "raman_active": false, "kinetic_energy": "O 73%, Th 18%"}, {"frequency_cm-1": 159, "symmetry": "B2g", "relative_intensity": null, "raman_active": true, "kinetic_energy": "O 87%", "motion": "shifts OH groups"}, {"frequency_cm-1": 160, "symmetry": "B1u (∥ c)", "relative_intensity": 17, "raman_active": false, "kinetic_energy": "O 54%, Th 24%, S 21%", "motion": "shifts SO₄ groups"}, {"frequency_cm-1": 165, "symmetry": "Au", "relative_intensity": null, "raman_active": false, "kinetic_energy": "O 96%", "motion": "turns SO₄ groups"}, {"frequency_cm-1": 165, "symmetry": "B3u (∥ a)", "relative_intensity": 0, "raman_active": false, "kinetic_energy": "O 73%, S 19%", "motion": "shifts SO₄ groups"}, {"frequency_cm-1": 173, "symmetry": "B2g", "relative_intensity": null, "raman_active": true, "kinetic_energy": "O 64%, S 21%", "motion": "shifts SO₄ groups"}, {"frequency_cm-1": 177, "symmetry": "Ag", "relative_intensity": null, "raman_active": true, "kinetic_energy": "O 66%, S 25%", "motion": "shifts SO₄ groups"}, {"frequency_cm-1": 180, "symmetry": "Au", "relative_intensity": null, "raman_active": false, "kinetic_energy": "O 90%"}, {"frequency_cm-1": 180, "symmetry": "B3g", "relative_intensity": null, "raman_active": true, "kinetic_energy": "O 71%, Th 23%"}, {"frequency_cm-1": 183, "symmetry": "B1g", "relative_intensity": null, "raman_active": true, "kinetic_energy": "O 65%, S 18%, Th 17%", "motion": "shifts SO₄ groups"}, {"frequency_cm-1": 189, "symmetry": "B2u (∥ b)", "relative_intensity": 3, "raman_active": false, "kinetic_energy": "O 96%", "motion": "turns SO₄ groups"}, {"frequency_cm-1": 191, "symmetry": "B3u (∥ a)", "relative_intensity": 0, "raman_active": false, "kinetic_energy": "O 85%", "motion": "turns SO₄ groups"}, {"frequency_cm-1": 194, "symmetry": "Ag", "relative_intensity": null, "raman_active": true, "kinetic_energy": "O 79%", "motion": "shifts OH groups"}, {"frequency_cm-1": 207, "symmetry": "B2g", "relative_intensity": null, "raman_active": true, "kinetic_energy": "O 79%"}, {"frequency_cm-1": 210, "symmetry": "B1u (∥ c)", "relative_intensity": 0, "raman_active": false, "kinetic_energy": "O 91%", "motion": "turns SO₄ groups"}, {"frequency_cm-1": 217, "symmetry": "B2g", "relative_intensity": null, "raman_active": true, "kinetic_energy": "O 62%, S 19%, Th 19%", "motion": "shifts SO₄ groups"}, {"frequency_cm-1": 223, "symmetry": "Ag", "relative_intensity": null, "raman_active": true, "kinetic_energy": "O 86%", "motion": "turns SO₄ groups"}, {"frequency_cm-1": 242, "symmetry": "B3u (∥ a)", "relative_intensity": 0, "raman_active": false, "kinetic_energy": "O 89%", "motion": "shifts OH groups"}, {"frequency_cm-1": 242, "symmetry": "B1u (∥ c)", "relative_intensity": 0, "raman_active": false, "kinetic_energy": "O 88%", "motion": "shifts OH groups"}, {"frequency_cm-1": 326, "symmetry": "B2u (∥ b)", "relative_intensity": 29, "raman_active": false, "kinetic_energy": "O 90%", "motion": "shifts OH groups"}, {"frequency_cm-1": 326, "symmetry": "Au", "relative_intensity": null, "raman_active": false, "kinetic_energy": "O 90%", "motion": "shifts OH groups"}, {"frequency_cm-1": 331, "symmetry": "B3g", "relative_intensity": null, "raman_active": true, "kinetic_energy": "O 90%", "motion": "shifts OH groups"}, {"frequency_cm-1": 331, "symmetry": "B1g", "relative_intensity": null, "raman_active": true, "kinetic_energy": "O 92%", "motion": "shifts OH groups"}, {"frequency_cm-1": 338, "symmetry": "Au", "relative_intensity": null, "raman_active": false, "kinetic_energy": "O 94%", "motion": "shifts OH groups"}, {"frequency_cm-1": 339, "symmetry": "B2u (∥ b)", "relative_intensity": 2, "raman_active": false, "kinetic_energy": "O 94%", "motion": "shifts OH groups"}, {"frequency_cm-1": 364, "symmetry": "Ag", "relative_intensity": null, "raman_active": true, "kinetic_energy": "O 92%", "motion": "shifts OH groups"}, {"frequency_cm-1": 366, "symmetry": "B2g", "relative_intensity": null, "raman_active": true, "kinetic_energy": "O 91%", "motion": "shifts OH groups"}, {"frequency_cm-1": 387, "symmetry": "B3u (∥ a)", "relative_intensity": 12, "raman_active": false, "kinetic_energy": "O 85%", "motion": "shifts OH groups"}, {"frequency_cm-1": 404, "symmetry": "B1u (∥ c)", "relative_intensity": 13, "raman_active": false, "kinetic_energy": "O 85%", "motion": "shifts OH groups"}, {"frequency_cm-1": 422, "symmetry": "B3g", "relative_intensity": null, "raman_active": true, "kinetic_energy": "O 83%", "motion": "shifts OH groups"}, {"frequency_cm-1": 423, "symmetry": "B2u (∥ b)", "relative_intensity": 0, "raman_active": false, "kinetic_energy": "O 98%", "motion": "bends SO₄ groups"}, {"frequency_cm-1": 425, "symmetry": "B1g", "relative_intensity": null, "raman_active": true, "kinetic_energy": "O 66%, H 32%", "motion": "shifts OH groups"}, {"frequency_cm-1": 429, "symmetry": "Au", "relative_intensity": null, "raman_active": false, "kinetic_energy": "O 97%", "motion": "bends SO₄ groups"}, {"frequency_cm-1": 436, "symmetry": "B1u (∥ c)", "relative_intensity": 0, "raman_active": false, "kinetic_energy": "O 94%", "motion": "bends SO₄ groups"}, {"frequency_cm-1": 437, "symmetry": "B3g", "relative_intensity": null, "raman_active": true, "kinetic_energy": "O 65%, H 34%", "motion": "bends SO₄ groups"}, {"frequency_cm-1": 437, "symmetry": "B1g", "relative_intensity": null, "raman_active": true, "kinetic_energy": "O 78%, H 22%", "motion": "bends SO₄ groups"}, {"frequency_cm-1": 438, "symmetry": "Ag", "relative_intensity": null, "raman_active": true, "kinetic_energy": "O 97%", "motion": "bends SO₄ groups"}, {"frequency_cm-1": 445, "symmetry": "B2g", "relative_intensity": null, "raman_active": true, "kinetic_energy": "O 98%", "motion": "bends SO₄ groups"}, {"frequency_cm-1": 452, "symmetry": "B3u (∥ a)", "relative_intensity": 0, "raman_active": false, "kinetic_energy": "O 96%", "motion": "bends SO₄ groups"}, {"frequency_cm-1": 458, "symmetry": "B1g", "relative_intensity": null, "raman_active": true, "kinetic_energy": "O 58%, H 42%"}, {"frequency_cm-1": 462, "symmetry": "B3g", "relative_intensity": null, "raman_active": true, "kinetic_energy": "O 56%, H 43%"}, {"frequency_cm-1": 465, "symmetry": "Ag", "relative_intensity": null, "raman_active": true, "kinetic_energy": "O 91%", "motion": "shifts OH groups"}, {"frequency_cm-1": 467, "symmetry": "B2g", "relative_intensity": null, "raman_active": true, "kinetic_energy": "O 90%", "motion": "shifts OH groups"}, {"frequency_cm-1": 483, "symmetry": "Au", "relative_intensity": null, "raman_active": false, "kinetic_energy": "H 93%", "motion": "turns OH groups"}, {"frequency_cm-1": 484, "symmetry": "B3u (∥ a)", "relative_intensity": 5, "raman_active": false, "kinetic_energy": "O 91%", "motion": "shifts OH groups"}, {"frequency_cm-1": 486, "symmetry": "B2u (∥ b)", "relative_intensity": 3, "raman_active": false, "kinetic_energy": "H 88%", "motion": "turns OH groups"}, {"frequency_cm-1": 497, "symmetry": "B1u (∥ c)", "relative_intensity": 5, "raman_active": false, "kinetic_energy": "O 87%", "motion": "shifts OH groups"}, {"frequency_cm-1": 543, "symmetry": "Ag", "relative_intensity": null, "raman_active": true, "kinetic_energy": "H 75%, O 21%", "motion": "turns OH groups"}, {"frequency_cm-1": 567, "symmetry": "B1u (∥ c)", "relative_intensity": 26, "raman_active": false, "kinetic_energy": "H 65%, O 25%", "motion": "turns OH groups"}, {"frequency_cm-1": 577, "symmetry": "B2g", "relative_intensity": null, "raman_active": true, "kinetic_energy": "H 57%, O 34%", "motion": "turns OH groups"}, {"frequency_cm-1": 581, "symmetry": "B3u (∥ a)", "relative_intensity": 5, "raman_active": false, "kinetic_energy": "H 47%, O 39%"}, {"frequency_cm-1": 590, "symmetry": "B2u (∥ b)", "relative_intensity": 15, "raman_active": false, "kinetic_energy": "O 61%, S 24%", "motion": "bends SO₄ groups"}, {"frequency_cm-1": 596, "symmetry": "B3g", "relative_intensity": null, "raman_active": true, "kinetic_energy": "O 64%, S 24%", "motion": "bends SO₄ groups"}, {"frequency_cm-1": 598, "symmetry": "Au", "relative_intensity": null, "raman_active": false, "kinetic_energy": "O 72%, S 27%", "motion": "bends SO₄ groups"}, {"frequency_cm-1": 604, "symmetry": "B1g", "relative_intensity": null, "raman_active": true, "kinetic_energy": "O 73%, S 25%", "motion": "bends SO₄ groups"}, {"frequency_cm-1": 608, "symmetry": "Ag", "relative_intensity": null, "raman_active": true, "kinetic_energy": "O 65%, S 23%", "motion": "bends SO₄ groups"}, {"frequency_cm-1": 615, "symmetry": "B1u (∥ c)", "relative_intensity": 0, "raman_active": false, "kinetic_energy": "O 52%, H 31%, S 16%", "motion": "bends SO₄ groups"}, {"frequency_cm-1": 618, "symmetry": "B2g", "relative_intensity": null, "raman_active": true, "kinetic_energy": "O 69%, S 20%", "motion": "bends SO₄ groups"}, {"frequency_cm-1": 618, "symmetry": "Ag", "relative_intensity": null, "raman_active": true, "kinetic_energy": "O 74%, S 21%", "motion": "bends SO₄ groups"}, {"frequency_cm-1": 620, "symmetry": "B3u (∥ a)", "relative_intensity": 5, "raman_active": false, "kinetic_energy": "O 68%, S 23%", "motion": "bends SO₄ groups"}, {"frequency_cm-1": 622, "symmetry": "B1u (∥ c)", "relative_intensity": 1, "raman_active": false, "kinetic_energy": "O 75%, S 24%", "motion": "bends SO₄ groups"}, {"frequency_cm-1": 640, "symmetry": "B3u (∥ a)", "relative_intensity": 5, "raman_active": false, "kinetic_energy": "O 45%, H 42%"}, {"frequency_cm-1": 642, "symmetry": "B2g", "relative_intensity": null, "raman_active": true, "kinetic_energy": "O 64%, H 19%, S 17%", "motion": "bends SO₄ groups"}, {"frequency_cm-1": 705, "symmetry": "Au", "relative_intensity": null, "raman_active": false, "kinetic_energy": "H 92%", "motion": "turns OH groups"}, {"frequency_cm-1": 714, "symmetry": "B2u (∥ b)", "relative_intensity": 23, "raman_active": false, "kinetic_energy": "H 83%, O 16%", "motion": "turns OH groups"}, {"frequency_cm-1": 720, "symmetry": "B1g", "relative_intensity": null, "raman_active": true, "kinetic_energy": "H 91%", "motion": "turns OH groups"}, {"frequency_cm-1": 726, "symmetry": "B3g", "relative_intensity": null, "raman_active": true, "kinetic_energy": "H 84%, O 15%", "motion": "turns OH groups"}, {"frequency_cm-1": 788, "symmetry": "B1u (∥ c)", "relative_intensity": 17, "raman_active": false, "kinetic_energy": "H 83%, O 16%", "motion": "turns OH groups"}, {"frequency_cm-1": 797, "symmetry": "Ag", "relative_intensity": null, "raman_active": true, "kinetic_energy": "H 84%, O 16%", "motion": "turns OH groups"}, {"frequency_cm-1": 812, "symmetry": "B3u (∥ a)", "relative_intensity": 14, "raman_active": false, "kinetic_energy": "H 87%", "motion": "turns OH groups"}, {"frequency_cm-1": 839, "symmetry": "B2g", "relative_intensity": null, "raman_active": true, "kinetic_energy": "H 89%", "motion": "turns OH groups"}, {"frequency_cm-1": 1022, "symmetry": "B3u (∥ a)", "relative_intensity": 3, "raman_active": false, "kinetic_energy": "O 98%", "motion": "stretches S–O symmetrically"}, {"frequency_cm-1": 1028, "symmetry": "B2g", "relative_intensity": null, "raman_active": true, "kinetic_energy": "O 98%", "motion": "stretches S–O symmetrically"}, {"frequency_cm-1": 1030, "symmetry": "B1u (∥ c)", "relative_intensity": 0, "raman_active": false, "kinetic_energy": "O 100%", "motion": "stretches S–O symmetrically"}, {"frequency_cm-1": 1033, "symmetry": "Ag", "relative_intensity": null, "raman_active": true, "kinetic_energy": "O 100%", "motion": "stretches S–O symmetrically"}, {"frequency_cm-1": 1073, "symmetry": "Ag", "relative_intensity": null, "raman_active": true, "kinetic_energy": "O 54%, S 44%", "motion": "stretches S–O antisymmetrically"}, {"frequency_cm-1": 1075, "symmetry": "B1u (∥ c)", "relative_intensity": 64, "raman_active": false, "kinetic_energy": "O 54%, S 44%", "motion": "stretches S–O antisymmetrically"}, {"frequency_cm-1": 1087, "symmetry": "B2u (∥ b)", "relative_intensity": 100, "raman_active": false, "kinetic_energy": "O 55%, S 44%", "motion": "stretches S–O antisymmetrically"}, {"frequency_cm-1": 1088, "symmetry": "B3g", "relative_intensity": null, "raman_active": true, "kinetic_energy": "O 55%, S 44%", "motion": "stretches S–O antisymmetrically"}, {"frequency_cm-1": 1091, "symmetry": "Au", "relative_intensity": null, "raman_active": false, "kinetic_energy": "O 55%, S 44%", "motion": "stretches S–O antisymmetrically"}, {"frequency_cm-1": 1094, "symmetry": "B1g", "relative_intensity": null, "raman_active": true, "kinetic_energy": "O 55%, S 44%", "motion": "stretches S–O antisymmetrically"}, {"frequency_cm-1": 1112, "symmetry": "B3u (∥ a)", "relative_intensity": 77, "raman_active": false, "kinetic_energy": "O 55%, S 42%", "motion": "stretches S–O antisymmetrically"}, {"frequency_cm-1": 1124, "symmetry": "B2g", "relative_intensity": null, "raman_active": true, "kinetic_energy": "O 56%, S 44%", "motion": "stretches S–O antisymmetrically"}, {"frequency_cm-1": 1140, "symmetry": "Ag", "relative_intensity": null, "raman_active": true, "kinetic_energy": "O 54%, S 45%", "motion": "stretches S–O antisymmetrically"}, {"frequency_cm-1": 1168, "symmetry": "B3u (∥ a)", "relative_intensity": 3, "raman_active": false, "kinetic_energy": "O 58%, S 42%", "motion": "stretches S–O antisymmetrically"}, {"frequency_cm-1": 1177, "symmetry": "B2g", "relative_intensity": null, "raman_active": true, "kinetic_energy": "O 56%, S 43%", "motion": "stretches S–O antisymmetrically"}, {"frequency_cm-1": 1179, "symmetry": "B1u (∥ c)", "relative_intensity": 31, "raman_active": false, "kinetic_energy": "O 57%, S 42%", "motion": "stretches S–O antisymmetrically"}, {"frequency_cm-1": 3713, "symmetry": "B1g", "relative_intensity": null, "raman_active": true, "kinetic_energy": "H 94%", "motion": "stretches O–H"}, {"frequency_cm-1": 3714, "symmetry": "Au", "relative_intensity": null, "raman_active": false, "kinetic_energy": "H 94%", "motion": "stretches O–H"}, {"frequency_cm-1": 3714, "symmetry": "B2u (∥ b)", "relative_intensity": 0, "raman_active": false, "kinetic_energy": "H 94%", "motion": "stretches O–H"}, {"frequency_cm-1": 3715, "symmetry": "B3g", "relative_intensity": null, "raman_active": true, "kinetic_energy": "H 94%", "motion": "stretches O–H"}, {"frequency_cm-1": 3720, "symmetry": "B3u (∥ a)", "relative_intensity": 66, "raman_active": false, "kinetic_energy": "H 94%", "motion": "stretches O–H"}, {"frequency_cm-1": 3723, "symmetry": "Ag", "relative_intensity": null, "raman_active": true, "kinetic_energy": "H 94%", "motion": "stretches O–H"}, {"frequency_cm-1": 3724, "symmetry": "B1u (∥ c)", "relative_intensity": 16, "raman_active": false, "kinetic_energy": "H 94%", "motion": "stretches O–H"}, {"frequency_cm-1": 3737, "symmetry": "B2g", "relative_intensity": null, "raman_active": true, "kinetic_energy": "H 94%", "motion": "stretches O–H"}]}, "ground_state": {"method": "r²SCAN", "program": "dft", "energy_above_hull_meV_per_atom": 0, "magnetic_order": "none"}, "notes_on_the_results": {"notes": ["The Born charges, as means over directions and each element's atoms, are 5.47 for Th, 0.49 for H, 4.14 for S and −1.76 for O. A line's dipole needn't follow from the mean Born charges, since their principal values run from −3.38 to −0.89 for O."]}, "run_times": {"this_property": ["r²SCAN DFPT Γ-point phonons, permittivity and Born charges with their ground state (40 atoms, 16 k-points, further k-points of its own for the field's response): 79 s on 16 vCPUs (AMD EPYC)."]}}